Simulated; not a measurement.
{"formula": "Na2Ca3B5O8(SO4)2(OH)2Cl", "space_group": "C2/c", "property": "point defect", "of": {"defect": "La on Ca's site", "site": ["Ca", "8f", 0.0879, 0.2595, 0.5975]}, "method": {"name": "r²SCAN supercell at one k-point, searched from several starting structures in PBEsol, corrected for its size, and set against HSE06's band edges", "program": "VASP 6.6.1, with our DFT code for the band edges and the permittivity, and pydefect 0.10.1 for the correction"}, "notes": ["Where La has a partly filled d or f shell, its levels are less sure, since r²SCAN misplaces such a shell.", "The remaining notes are on the crystal's structure and ground state.", "The gap in r²SCAN is typically 20 to 30% too narrow, by our tests."], "caution": "Some of these results are doubtful; see the notes after them.", "structure": {"cell": {"a": 10.088, "b": 7.825, "c": 18.704, "beta": 92.82}, "sites": [["Na", "8f", 0.157, 0.2775, 0.0764], ["Ca", "4e", 0, 0.3928, 0.25], ["Ca", "8f", 0.0879, 0.2595, 0.5975], ["H", "8f", 0.1523, 0.0551, 0.423], ["B", "4e", 0, 0.8067, 0.25], ["B", "8f", 0.1658, 0.0137, 0.8175], ["B", "8f", 0.2397, 0.2694, 0.7496], ["S", "8f", 0.1376, 0.477, 0.4223], ["Cl", "4a", 0, 0, 0], ["O", "8f", 0.0128, 0.4548, 0.3759], ["O", "8f", 0.0397, 0.1017, 0.8151], ["O", "8f", 0.1105, 0.3114, 0.7297], ["O", "8f", 0.1352, 0.345, 0.9499], ["O", "8f", 0.1383, 0.3542, 0.4809], ["O", "8f", 0.154, 0.1425, 0.2725], ["O", "8f", 0.22, 0.0338, 0.3891], ["O", "8f", 0.2291, 0.3709, 0.2096], ["O", "8f", 0.2471, 0.0446, 0.6223]], "relaxed_in": "r²SCAN", "starting_structure": "a calculated one from the Materials Project"}, "values": {"host_band_gap_eV": 7.51, "stable_charges": [1, 0, -1], "transition_levels": [{"charges": "+1/0", "above_valence_band_eV": 6.05, "below_conduction_band_eV": 1.46}, {"charges": "0/-1", "above_valence_band_eV": 6.4, "below_conduction_band_eV": 1.11}], "formation_energy_with_fermi_level_at_valence_band_top_eV": {"+1": -2.53, "0": 3.52, "-1": 9.92}, "formation_energy_with_fermi_level_in_mid_gap_eV": 1.22, "growth_for_these_energies": {"favours_the_defect": "most", "chemical_potentials_from_elements_at_0_K_eV": {"La": -7.82, "Ca": -5.89}, "in_equilibrium_with": ["H₂ gas at 1000 K and 1 bar", "solid NaCl from the Materials Project", "solid CaSO₄ from the Materials Project", "solid CaB₃O₄(OH)₃ from the Materials Project", "solid Na₂Ca(SO₄)₂ from the Materials Project", "solid CaLa₂B₁₀O₁₉ from the Materials Project", "solid NaB₃O₃(OH)₄ from the Materials Project"]}, "unpaired_electrons": {"+1": 0, "0": 1, "-1": 0}, "capture_of_a_carrier": {"charge_before": 0, "captures": "hole", "zero_phonon_line_eV": 6.05, "relaxation_energy_eV": 2.29, "mean_phonon_energy_meV": 92, "huang_rhys_factor": 24.9, "classical_barrier_to_nonradiative_capture_eV": 1.55, "emission_peak_if_radiative_eV": 3.76, "emission_width_at_300_K_eV": 1.11}}, "ground_state": {"method": "r²SCAN", "program": "our DFT code", "energy_above_hull_meV_per_atom": 0, "magnetic_order": "none"}, "notes_on_the_results": {"notes": ["Charges from +1 to −1 were calculated, in a supercell of 198 atoms whose images lie 10.1 Å apart. There, at one mean-value k-point, away from Γ, VASP relaxed 14 defect structures with PBEsol, and then, with r²SCAN, the best at each charge that the defect held. A relaxation stops, often at its first step in the second functional, once it is predicted to gain under 4 meV more in the first or 8 meV in the second, and that gain is counted. One that runs out of steps may have up to 50 meV left. The size correction (after Kumagai and Oba) uses a static permittivity of 6.8 to 7.9 by axis. Of two sites it is on the one that is lowest at a charge of +1, by 0.09 eV in PBEsol. Its other charges were started only there, and on another site its levels may differ.", "Aligned by the mean electrostatic potential, HSE06's valence-band top lies 0.85 eV below r²SCAN's, and its conduction-band bottom 0.30 eV above r²SCAN's, whose gap is 6.36 eV with the supercell's settings. Unless it is said below, a deep level stays put while those edges move, so its depth changes by that edge's shift.", "At a charge of +1, it has 8 O at 2.41 to 2.79 Å and 1 Cl at 2.84 Å, where Ca had 7 O at 2.36 to 2.53 Å and 1 Cl at 2.84 Å. At a charge of 0, with one unpaired electron and 72% of the atoms' spin on one La and one B, it has 8 O at 2.49 to 2.83 Å, 1 B at 2.77 Å and 1 Cl at 2.95 Å, where Ca had 7 O at 2.36 to 2.53 Å and 1 Cl at 2.84 Å, and lies 0.3 Å off the site. At a charge of −1, it has 8 O at 2.48 to 2.89 Å, 1 B at 2.58 Å and 1 Cl at 3.05 Å, where Ca had 7 O at 2.36 to 2.53 Å and 1 Cl at 2.84 Å, and lies 0.4 Å off the site, and one O atom has moved 0.8 Å away from the defect's site.", "At a charge of 0 the defect can capture a hole from the valence-band top, which frees 6.05 eV. The atoms then move, by 4.3 amu^½ Å in mass-weighted distance, and give 2.29 eV to phonons, so the emission peaks at 3.76 eV. Of that relaxation, 0.32 eV is the correction for the cell's size, mostly for the ions' polarisation beyond it. The motion and its forces are only those within the cell. By the forces that set off that motion, the phonons' mean energy is 92 meV, and so the Huang–Rhys factor is 25. That makes the band 1.08 eV wide at half its height in the cold, and 1.11 eV at 300 K. The two states' parabolas cross 1.5 eV up, which is the classical barrier to capture without light. Any error in HSE06's gap passes into these energies. Stiff modes rule the phonons' mean energy, so the Huang–Rhys factor is a lower bound. The hole is taken from its band's edge, though by this method it first traps itself in this crystal, by 1.17 eV, which would lower the zero-phonon line by as much. In our tests in GaN, this method's emission peaks were 0.15 to 0.9 eV too low.", "Cl₂, H₂ and O₂ are taken as no richer than at 1000 K and 1 bar, and all else is at 0 K. With the Fermi level less than 2.53 eV above the valence-band top its energy is below zero, so it would form until it had pushed the Fermi level back.", "By this method, the last electron at a charge of −1 is bound hardly more deeply, if at all, than one that traps itself in the perfect crystal, which gains 1.09 eV with its self-interaction avoided. So it may belong or pass to the host, and that charge may not be stable. Only the nearest neighbours are listed, so longer bonds may be left out. HSE06 often makes so wide a gap too narrow, by a few tenths of an eV or, in the widest, by over 2 eV, so levels may lie further from one edge or both than is given, and one just inside the true gap may be missed. The edges' error also passes into the formation energies of charged states, and of those with a shallow or localised carrier."], "on_the_method": {"known_error": "Twenty donors' levels were 0.15 eV from measured ones on average, but the seven deeper than 0.1 eV were 0.4 off and the worst 1.4; formation energies were 0.5 eV off for Schottky and Frenkel pairs, nearly all in halides, and a like calculation of neutral oxygen vacancies was 0.8 eV off."}}, "run_times": {"this_property": ["Our DFT code, r²SCAN single point (66 atoms, 16 k-points): 10 s on 16 vCPUs (AMD EPYC).", "Our DFT code, HSE06 single point with band energies (66 atoms, 9 k-points, bands at 1 k-point): 3.3 min on 16 vCPUs (AMD EPYC).", "Our DFT code, r²SCAN single point with band energies (66 atoms, 30 k-points, bands at 4 k-points): 13 s on 16 vCPUs (AMD EPYC).", "Our DFT code, r²SCAN DFPT Γ-point phonons, permittivity and Born charges with their ground state (66 atoms, 16 k-points, further k-points of its own for the field's response): 4.1 min on 16 vCPUs (AMD EPYC).", "pydefect, finite-size charge corrections, 15 runs: 2 to 4 s each on 4 vCPUs, summing to 46 s.", "Its runs, timed or not, include those on the perfect crystal, and any on an element, but not those behind its hull of competing phases."]}}